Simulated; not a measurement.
{"formula": "Fe3Sb4O6F6", "space_group": "R3m", "property": "magnetic ground state among collinear orders", "method": {"name": "r²SCAN+U (U = 2.5 eV on Fe)", "program": "dft", "known_error": "On oxides and halides with a U in our tests, it told rightly whether a magnet has a net moment or is an antiferromagnet in 158 of 184, missed measured ordered moments by 0.3 μB on average, and gave an order to 10 of 11 that really have none. Its competing phases and elements may have used one too. Put on one zero, their energies agreed within 0.13 meV per atom in nine of ten, but about one magnetic run in fifty ended in another state."}, "notes": ["The moments are spins alone, and a site's is that within a sphere whose radius is about 0.4 of its atom's shortest bond.", "The values with spin–orbit coupling rest on a further run, with no atom moved and the spins started along c. All the others leave it out.", "In our tests on oxides, the gap in r²SCAN with a U missed measured ones by 0.5 eV on average, and was about as often too wide as too narrow.", "With a U, an order of the d orbitals can distort a crystal far more than it really does."], "caution": "Some of these results are doubtful; see the notes after them.", "values": {"magnetic_order": "antiferromagnetic", "kind_of_order_is_decided_in_this_method": true, "net_moment_μB_per_formula_unit": 0.0, "site_moments_μB": {"Fe": [3.48, -3.48]}, "with_spin_orbit": {"sizes_of_spin_moments_μB": {"Fe": 3.48}}, "without_it_on_the_same_k_points": {"sizes_of_spin_moments_μB": {"Fe": 3.48}}, "list_of_orders": [{"order": "the ground state's order (spins opposed in all of the Fe–Fe pairs at 4.15 Å, none at 5.86 Å and none at 5.95 Å)", "energy_meV_per_magnetic_atom": -28}, {"order": "spins opposed in 2/3 of the Fe–Fe pairs at 4.15 Å, 2/3 at 5.86 Å and 2/3 at 5.95 Å", "energy_meV_per_magnetic_atom": -20}, {"order": "spins opposed in 2/3 of the Fe–Fe pairs at 4.15 Å, none at 5.86 Å and 2/3 at 5.95 Å", "energy_meV_per_magnetic_atom": -20}, {"order": "spins opposed in 2/3 of the Fe–Fe pairs at 4.15 Å, 2/3 at 5.86 Å and none at 5.95 Å", "energy_meV_per_magnetic_atom": -20}, {"order": "parallel spins", "energy_meV_per_magnetic_atom": 0}]}, "structure": {"cell": {"a": 11.791, "c": 7.104}, "sites": [["Fe", "9b", 0.1654, 0.8346, 0], ["Sb", "3a", 0, 0, 0.9845], ["Sb", "9b", 0.1043, 0.8957, 0.5598], ["O", "9b", 0.0813, 0.9187, 0.8322], ["O", "9b", 0.2519, 0.7481, 0.1675], ["F", "18c", 0.001, 0.2546, 0.1714]], "relaxed_in": "r²SCAN+U (U = 2.5 eV on Fe)", "starting_structure": "a calculated one from the Open Quantum Materials Database"}, "ground_state": {"method": "r²SCAN+U", "program": "dft", "energy_above_hull_meV_per_atom": 7}, "notes_on_the_results": {"notes": ["By their coarse meshes of k-points, the list's energies can be several meV off.", "The crystal's relaxation began in space group I-43m with 19 atoms in the primitive cell, and didn't keep that symmetry.", "Spins are opposed in all of the Fe–Fe pairs at 4.15 Å and in none at 5.83 Å. The spins form alternating (001) layers, 2.4 Å apart. In the usual cubic axes of the undistorted crystal, they are (111) layers. The pairs that F bridges at over 140° are Fe–F–Fe at 4.15 Å (177°), all opposed.", "This is the lowest state found from ten collinear starts. The list's distances and energies, per Fe, are from rougher runs with fewer k-points, on the structure relaxed from parallel spins. With the two compared states relaxed and with the full k-points, this state lies 29 meV per Fe below parallel spins. The list leaves out further states, from −11.0 up.", "The electrons with a U may settle in several states, and this is the lowest that a search found in this cell. The orbitals with a U have less symmetry than the starting structure, and the atoms were free to follow. A run that starts from free atoms' orbitals, with high parallel spins, ends instead in a metal. Before DFT's relaxation, which may have begun from a structure that a learned potential had relaxed, that lies 130 meV per atom above the lowest state that a search of the orbitals finds."]}}